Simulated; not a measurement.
{"formula": "PtSi", "space_group": "Pnma", "property": "optical response and colour of a metal", "method": {"name": "r²SCAN", "program": "dft", "known_error": "In our tests on 21 metals, its reflectance near 633 nm missed the measured one by 4 percentage points in the median, but by 19 to 28 in copper, TiN and AuAl₂, and in an earlier test by 38 in VN."}, "notes": ["The spectrum is that of independent particles, without local fields or spin–orbit coupling. The free electrons' damping isn't calculated, but taken as 0.1 eV. The transitions between bands are smeared by 0.1 eV, and their lifetimes, which would smooth peaks and dips, are left out.", "A reflectance is a flat surface's at normal incidence, and the colour is that of its mirror reflection in daylight. They and ε are means over polarisations. The film is free-standing and has that mean ε, and the sunlight is AM1.5G. The sphere is far smaller than the wavelength, and a value for a range is a mean over photon energy.", "The lowest plasmon is taken as the first energy at which ε₁ rises through zero with an ε₂ under 2, or under 5 if that zero is sharp. The strongest peak of energy loss can lie far higher. Over 8 eV ε₁ often grazes zero, so the plasmon can be many eV wide, and another zero could have counted. Its energy hasn't been tested against measurement."], "values": {"unscreened_plasma_energy_of_free_electrons_eV": 4.86, "least_unscreened_plasma_energy_over_polarisations_eV": 4.57, "polarisation_of_plasmon_and_onset": "none, as they are those of the mean ε", "lowest_plasmon_eV": 20.63, "interband_onset_eV": null, "reflectance_percent": {"450 nm": 43, "550 nm": 41, "633 nm": 40, "650 nm": 40}, "permittivity_at_633_nm": {"ε1": 8.8, "ε2": 12}, "interband_ε2": {"0.5 eV": 32, "0.75 eV": 11, "1 eV": 13, "1.25 eV": 10, "1.5 eV": 9.7, "2 eV": 12, "3 eV": 18, "5 eV": 12}, "colour_CIELAB": {"L*": 70, "a*": 0, "b*": -3, "C*": 3}, "sunlight_absorbed_by_an_opaque_piece_percent": 52, "daylight_through_a_10_nm_film_percent": 32, "width_of_hyperbolic_range_eV": 0.0, "absorption_of_a_small_sphere_in_water_um2_per_um3": {"400 to 700 nm": 10, "700 to 1350 nm": 9.0}, "mean_interband_ε2_from_800_to_2500_nm": 13}, "measured": ["Measured on PtSi (Pnma): plasma energy 3.69 eV (film, IR ellipsometry)."], "structure": {"cell": {"a": 5.614, "b": 3.609, "c": 5.955}, "sites": [["Pt", "4c", 0.0065, 0.25, 0.194], ["Si", "4c", 0.3219, 0.25, 0.9176]], "relaxed_in": "r²SCAN", "starting_structure": "a measured one from the Crystallography Open Database"}, "ground_state": {"method": "r²SCAN", "program": "dft", "energy_above_hull_meV_per_atom": 0, "magnetic_order": "none"}, "notes_on_the_results": {"notes": ["The free electrons' plasma energy is 4.86 eV (5.0 along a, 5.0 along b and 4.6 along c). The mean ε₁ first rises through zero at 1.29 eV, but with an ε₂ of 11 that is too damped to count as a plasmon. The lowest zero that is sharp, or has little loss, is the plasmon at 20.63 eV.", "Up to 8 eV, the mean ε₂ of the transitions between bands has local peaks of 18 at 3.0 eV and 13 at 4.8 eV. It is already over 1 at 0.3 eV, the lowest energy that is looked at, so no onset is given. A clear window, in which it stays under 1 just above the plasmon, is looked for only where the plasmon lies under 5 eV.", "At 633 nm, depending on the polarisation, it reflects 42% along a, 37% along b and 41% along c, a contrast of 5 points.", "Between 0.5 and 5 eV, a small sphere of it in water absorbs with its most prominent peak at 1.26 eV, where its cross-section for each volume is 11 μm² per μm³ and ε is −0.11 + 8.0i for the polarisation that absorbs most. By 5 eV that cross-section has risen further, to 40. The sphere's plasmon needs ε₁ near −3.5 and a small ε₂.", "From 5.64 eV to 7.42 eV, ε₁ is negative for one polarisation and positive for another, and that is the widest of several such stretches. But to count as hyperbolic it has to be larger in size than ε₂ in both, and no such range is 0.05 eV wide. Within that stretch it comes nearest at 6.00 eV, where ε is 0.97 + 8.6i along a, 1.4 + 7.7i along b and −1.2 + 10i along c."]}, "run_times": {"this_property": ["r²SCAN single point with independent-particle optics (8 atoms, 504 k-points, 58 empty bands): 40 min on 4 vCPUs (Intel Xeon Platinum 8488C)."]}}